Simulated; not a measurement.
{"formula": "RbSrSbS4", "space_group": "P2_1/m", "property": "band gap", "method": {"name": "HSE06, without phonons or spin–orbit coupling, but for the values that name the coupling", "program": "dft", "known_error": "In our tests on 150 semiconductors to which it gave 1 to 4 eV, HSE06 missed the measured gap by 0.3 eV on average, and was up to about 1 eV too narrow in ionic ones."}, "notes": ["The change that spin–orbit coupling makes to the gap is from HSE06 made self-consistent with it."], "values": {"band_gap_eV": 3.08, "gap_type": "direct", "valence_top_at": "Γ", "conduction_bottom_at": "Γ", "least_direct_gap_eV": 3.08, "band_gap_with_spin_orbit_eV": 3.08, "least_direct_gap_with_spin_orbit_eV": 3.08}, "structure": {"cell": {"a": 7.032, "b": 6.941, "c": 8.934, "beta": 107.42}, "sites": [["Rb", "2e", 0.2338, 0.25, 0.4369], ["Sr", "2e", 0.266, 0.25, 0.9433], ["Sb", "2e", 0.7171, 0.25, 0.8154], ["S", "2e", 0.9155, 0.25, 0.0769], ["S", "2e", 0.9131, 0.25, 0.6474], ["S", "4f", 0.5021, 0.0111, 0.2263]], "relaxed_in": "r²SCAN+rVV10", "starting_structure": "a calculated one from the Alexandria database"}, "ground_state": {"method": "r²SCAN+rVV10", "program": "dft", "energy_above_hull_meV_per_atom": 14, "band_gap_eV": 2.4, "band_gap_with_spin_orbit_eV": 2.4, "magnetic_order": "none"}, "run_times": {"this_property": ["HSE06 single point with band energies (14 atoms, 24 k-points, bands at 3 k-points): 32 s on 16 vCPUs (Intel Xeon).", "HSE06 single point (14 atoms, 12 k-points): 18 s on 16 vCPUs (Intel Xeon).", "HSE06+SOC single point (14 atoms, 12 k-points): 53 s on 16 vCPUs (Intel Xeon).", "Together these used 27 vCPU-minutes."]}}